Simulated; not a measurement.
{"formula": "CdMn2O4", "space_group": "I4_1/amd", "property": "effective masses", "method": {"name": "r²SCAN+U without spin–orbit coupling or phonons, as the bare bands' conductivity masses, averaged over each edge's carriers at 300 K", "program": "The DFT code and BoltzTraP2 26.3.1", "known_error": "We have no test on magnets, whose masses depend strongly on the functional and the U."}, "notes": ["A carrier's mass is the harmonic mean over directions.", "The distance to the next band is the least at one k-point, among the states within 0.1 eV of the edge.", "The masses are averaged over magnetic domains.", "The moments are held in their order, which a real crystal may have lost at 300 K. Another order, even of nearly the same energy, can halve or double a heavy mass.", "These masses can depend strongly on the U, and with the same U two codes differed by a quarter in one of our tests. Real carriers in such a crystal may hop as small polarons, which are left out.", "Coordinates of k are in the reciprocal axes of the conventional cell.", "The remaining notes are on the crystal's structure and ground state.", "In our tests on oxides, the gap in r²SCAN with a U missed measured ones by 0.5 eV on average, and was about as often too wide as too narrow.", "r²SCAN+U can choose the wrong magnetic order, or give one to a crystal that really has none."], "caution": "Some of these results are doubtful; see the notes after them.", "values": {"electron_mass_mₑ": 1.1, "electron_masses_by_direction_mₑ": {"in the ab plane": 0.88, "along c": 2.7}, "electron_density_of_states_mass_mₑ": 1.8, "effective_density_of_conduction_states_at_300_K_per_cm3": 6.3e+19, "conduction_bottom_at": "near k = (0.48, 0.48, 0.51)", "distance_to_the_next_conduction_band_of_its_spin_eV": 0.08, "hole_mass_mₑ": 2.1, "hole_masses_by_direction_mₑ": {"in the ab plane": 4.4, "along c": 1.1}, "hole_density_of_states_mass_mₑ": 5.2, "effective_density_of_valence_states_at_300_K_per_cm3": 3e+20, "valence_top_at": "near k = (0.29, 0.29, 0.42)", "distance_to_the_next_valence_band_of_its_spin_eV": 0.21}, "structure": {"origin_choice": 2, "cell": {"a": 5.837, "c": 9.866}, "sites": [["Cd", "4a", 0, 0.75, 0.125], ["Mn", "8d", 0, 0, 0.5], ["O", "16h", 0, 0.0335, 0.2656]], "relaxed_in": "r²SCAN+U (U = 1.7 eV on Mn)", "starting_structure": "a calculated one from the Materials Project"}, "ground_state": {"method": "r²SCAN+U", "program": "dft", "energy_above_hull_meV_per_atom": 0, "magnetic_order": "antiferromagnetic"}, "notes_on_the_results": {"notes": ["The valence band comes within 0.02 eV of its top at a point near k = (0.29, 0.29, 0.4) too.", "The gap of these bands, 1.48 eV, is well under HSE06's, 2.87, but HSE06 can overstate the gaps of such compounds, so either may be the nearer.", "The remaining notes are on the crystal's structure and ground state.", "Learned potentials relaxed some other structures of this formula and put them higher, and DFT didn't calculate them, so one may still be lower.", "In its magnetic order, a distortion strains the crystal by up to 0.6%, which is averaged out in the structure that is given."]}, "run_times": {"this_property": ["r²SCAN+U single point with band energies, 6 runs (14 atoms, 245 k-points, spin-polarised): from 10 s (bands at 2 k-points) to 27 s (bands at 251 k-points) on 16 vCPUs (AMD EPYC), summing to 2.1 min.", "BoltzTraP2, band interpolation and Boltzmann transport (14 atoms, 8 bands, 597 irreducible k-points): 11 s on 4 vCPUs (AMD EPYC).", "Together these used 34 vCPU-minutes."]}}